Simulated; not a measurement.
{"formula": "AlTe", "space_group": "Fmm2", "property": "band gap under pressure", "method": {"name": "r²SCAN+rVV10, from cells of slightly less and more volume with the shape and atoms relaxed, at 0 K", "program": "dft", "known_error": "In our tests of r²SCAN on nine mostly stiff crystals without moments, the gap's dE/d ln V was on average 1.0 eV from the measured one and its dE/dP 7 meV per GPa, though a soft crystal's error per GPa can be many times that."}, "notes": ["Its molecules, chains or layers are only weakly bound to one another, so the modulus, and any slope per GPa, is rough.", "The slopes leave out spin–orbit coupling, which can change them.", "The remaining notes are on the crystal's structure and ground state.", "Without spin–orbit coupling, a narrow gap in r²SCAN+rVV10 of a compound of Sb, Te, Hg or Tl can be too wide as well as too narrow."], "caution": "Some of these results are doubtful; see the notes after them.", "structure": {"cell": {"a": 4.092, "b": 17.608, "c": 7.044}, "sites": [["Al", "8c", 0, 0.0728, 0], ["Te", "8c", 0, 0.1448, 0.3341]], "relaxed_in": "r²SCAN+rVV10", "starting_structure": "a calculated one from the Alexandria database"}, "values": {"gap_slope_with_pressure_meV_per_GPa": -238, "gap_slope_with_log_volume_eV": 4.89, "least_direct_gap_slope_with_log_volume_eV": 0.05, "hydrostatic_bulk_modulus_GPa": 20.6}, "ground_state": {"method": "r²SCAN+rVV10", "program": "dft", "energy_above_hull_meV_per_atom": 6, "band_gap_eV": 1.15, "band_gap_with_spin_orbit_eV": 1.08, "magnetic_order": "none"}, "notes_on_the_results": {"notes": ["With 2% less and more volume (steps of 0.02 in ln V), and the shape and atoms relaxed, the pressure changes by +0.46 and −0.36 GPa, which is a bulk modulus of 20.6 GPa. Each 1% of volume changes a by 0.12%, b by 0.68% and c by 0.20%.", "The r²SCAN+rVV10 gap changes by −102 meV when squeezed and by +94 meV when stretched, so dE/d ln V is 4.89 eV and dE/dP is −238.0 meV per GPa.", "The least direct gap changes by −3 meV when squeezed and by −1 meV when stretched, so its dE/d ln V is 0.05 eV and its dE/dP is −2.6 meV per GPa. The two sides differ, so that slope is rough.", "In this method a strain lowers the structure's energy, so it is mechanically unstable, and these results are for it with its symmetry kept.", "A slope of under 1 eV in the volume is within the method's error, so even its sign is unsure.", "The remaining notes are on the crystal's structure and ground state.", "The crystal's relaxation began in space group C2 with 4 atoms in the primitive cell, and ended within 0.03 Å of the higher symmetry of space group Fmm2."]}, "run_times": {"this_property": ["r²SCAN+rVV10 relaxation in a fixed cell, 7 runs (4 atoms, 315 k-points): from 14 s (1 step) to 43 s (4 steps) on 4 vCPUs (Intel Xeon), summing to 2.9 min.", "r²SCAN+rVV10 relaxation in a fixed cell (4 atoms, 315 k-points, 4 steps): 23 s on 16 vCPUs (Intel Xeon).", "r²SCAN+rVV10 single point with band energies, 3 runs (4 atoms, 80 k-points, bands at 58 k-points): 11 to 16 s each on 4 vCPUs (Intel Xeon), summing to 42 s.", "Together these used 20 vCPU-minutes."]}}